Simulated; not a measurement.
{"formula": "AlN", "space_group": "F-43m", "property": "the electronic and static permittivities, Born charges and optical vibrations at Γ", "method": {"name": "a repeat of the dielectric response, starting from the crystal as relaxed in r²SCAN", "program": "VASP 6.6.1", "run_in": "r²SCAN", "the_first_calculation_was_run_in": "r²SCAN", "as_run": ["VASP calculated the response to a field from finite fields, and the vibrations at Γ from displacements in r²SCAN, for the crystal as our DFT code relaxed it."], "by_quantity": ["birefringence: r²SCAN, of the electrons alone, at long wavelengths; in size", "refractive index: r²SCAN, of the electrons alone, at long wavelengths"], "the_first_calculation_in_general": "Perturbation theory gives the electronic permittivity and, except in most magnets, the Born charges. Where it can't take the ground state's functional, another stands in. Harmonic vibrations give the ions' part. Against measurements, r²SCAN's electronic permittivity was typically 5% off (HSE06's 2%), at worst 31% high or 66% low, and the top frequency 3%. Across 120 crystals, r²SCAN's static permittivity was typically 4% off below 20, and 21% above. Our DFT code gives the electrons' response and force constants. A repeat uses VASP. Our own scripts take slopes where runs give only forces or Berry phases, impose symmetry and sum rules, find the modes, and apply Gonze and Lee's formulas.", "caveats": ["VASP's response to a field is on a fixed k-mesh, and unlike our DFT code's has no test of its own error."]}, "notes": ["VASP calculated the response to a field from finite fields, and the vibrations at Γ from displacements in r²SCAN, for the crystal as our DFT code relaxed it.", "VASP's response to a field is on a fixed k-mesh, and unlike our DFT code's has no test of its own error. We set its finite fields up to 2.5 times as strong as those from which VASP warns of tunnelling."], "structure": {"cell": {"a": 4.37}, "sites": [["Al", "4a", 0, 0, 0], ["N", "4c", 0.25, 0.25, 0.25]], "relaxed_in": "r²SCAN", "starting_structure": "a calculated one from the Materials Cloud three-dimensional crystals database, as copied in the data set Massive Atomic Diversity"}, "values": {"electronic_permittivity": 4.24, "static_permittivity": 7.9, "refractive_index": 2.06, "birefringence": 0, "lowest_optical_vibration_at_Γ_in_cm⁻¹": 664, "highest_vibration_at_Γ_without_the_longitudinal_shift_in_cm⁻¹": 664, "highest_vibration_at_Γ_with_the_longitudinal_shift_in_cm⁻¹": 909}, "notes_on_the_results": {"notes": ["Electronic permittivity ε∞, with the ions held: 4.24. Well below the gap and above the vibrations, the mean gives a refractive index of 2.060.", "Born charges in e, as means over directions: Al +2.53, N −2.53.", "Static permittivity, with the ions free and the cell held: 7.95. The ions' part comes from the vibration at 664 cm⁻¹, whose kinetic energy is 66% N and 34% Al.", "Optical vibrations at Γ, without the longitudinal shift, in cm⁻¹: 664* (×3). Those marked * are infrared-active. With the field that a long polar wave brings, the highest frequency in any direction is 909 cm⁻¹."]}, "run_times": {"this_calculation": ["VASP, r²SCAN finite-field permittivity and Born charges with their ground state (2 atoms, 8×8×8 k-mesh): 6.5 min on 16 vCPUs (Intel Xeon).", "VASP, r²SCAN forces in one displaced cell for Γ phonons, 4 runs (2 atoms, 432 k-points): 12 to 17 s each on 16 vCPUs, summing to 59 s.", "Together these used 2.0 vCPU-hours."]}}